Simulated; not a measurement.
{"material": "amorphous SiO₂/largely crystalline HfO₂ with an oxide layer of 75% Po and 25% La", "family": "dipole layers between amorphous silica and largely crystalline hafnia", "design": {"dopant": "La", "codopant": "Po", "share": 75}, "added_cations_1e14_per_cm2": {"La": 1.81, "Po": 5.44}, "method": "Learned potentials made this structure. NEP89 quenched the two films, and PET-MAD relaxed them, and then, with every mass set to 25 u, melted the middle of the stack at 5000 K, held it at 3200 K for 4.5 ps, cooled it to 1400 K in 9 ps and then to 100 K, and relaxed it. r²SCAN at 500 eV (PAW, Γ point, dipole correction) then relaxed it for up to 12 steps, towards 0.12 eV/Å. Atoms tagged 0 stayed where the potentials put them, and those tagged 2 moved as one body. The undoped stacks' and crystalline oxides' values were calculated beforehand in the DFT code, with the same PAW files. A threshold shift is the vacuum step of a blank, which is the same stack with a layer of HfO₂, less this stack's.", "check_against_measurements": "This method missed its check: for six elements, differences between mean shifts were 0.32 V off, where 0.25 was allowed and predicting no change gives 0.44. That supports a large change's direction, and not its size. The other quantities are unchecked. No measured shift was compared for Po.", "limits": "There is no silicon channel, gate metal or fixed charge, and the layer was put at the interface by hand. The potentials have no explicit long-range electrostatics. PET-MAD's energies favour large dipoles more than r²SCAN's do, so it probably exaggerates differences between layers. The slab's free faces can set its gap. The melt's height is fixed by an assumed volume for each oxide, which the added thickness mostly repeats.", "note": "This is one small glass. Its step scatters from glass to glass by 0.6 to 1.2 V, depending on the layer, so only the mean of many is a prediction. A state's shares are as the DFT code divides it among the atoms, and another division would give other shares.", "zero_of_the_shifts": "The blank only adds HfO₂ to HfO₂, which should shift nothing, yet its vacuum step lies 0.26 ± 0.05 V from that of the stack with no layer, for an unknown cause. So the zero of these shifts is unsure by about that much, and those from the blank were mostly more negative than the measured ones.", "threshold_shift_of_all_cells_V": {"mean": -0.697, "standard_error": 0.066, "cells": 127, "mean_from_the_stack_with_no_layer": -0.438}, "r2SCAN": {"vacuum_step_hafnia_less_silica_eV": -1.424, "slab_gap_eV": 3.311, "highest_filled_state_shares": {"O": 0.95, "Si": 0.0, "Hf": 0.04, "Po": 0.0, "La": 0.0}, "lowest_empty_state_shares": {"O": 0.46, "Si": 0.01, "Hf": 0.05, "Po": 0.47, "La": 0.01}, "threshold_shift_V": -0.169, "largest_force_left_eV_per_angstrom": 0.427, "dopants": {"La": {"effective_coordination_number": 5.43, "oxygen_bond_angstrom": 2.499, "share_of_its_oxygens_on_Si": 0.09, "share_of_its_oxygens_on_Hf": 0.91}, "Po": {"effective_coordination_number": 4.33, "oxygen_bond_angstrom": 2.156, "share_of_its_oxygens_on_Si": 0.21, "share_of_its_oxygens_on_Hf": 0.83}}, "Si_O_Si_bridges": 43, "oxygens_on_one_Si": 10, "O_O_bonds": 0}, "structure_from_the_learned_potentials": {"cell_angstrom": [10.5, 10.5, 29.0], "elements": "O O O Si O Si O Si O O O Si Si O Si O Si O O Si O O O Si Si O O O Si Si O Si O Si O Si O Si O Si O O Si O Si O O O O Si O O O O O O O O O O Si O Si O Si O O O O O Si O O O O O Hf O Hf Hf Hf Hf O O O O Hf O O Hf O O Hf O O Hf O O Hf O O O Hf O O O O Hf O Hf Hf O O O Hf O Hf O Hf O Hf O O Hf O O O O O O O O O O Hf Hf O Hf O Hf O O Hf O O O O O Po O La O Po O La Po Po O O O O O O O Po Po O", "tags": "00010110010111000001011011011100011010101001101101001010110000110101000111112111221121212222221222112111212122122211121211122221211211212212211211111111111111111111111", "positions_angstrom": [[5.747, 2.725, 7.464], [1.735, 3.892, 5.495], [0.318, 4.396, 7.642], [6.344, 3.021, 8.951], [6.294, 5.914, 7.324], [4.871, 4.006, 11.363], [1.807, 3.536, 9.827], [0.259, 4.372, 6.014], [9.318, 0.576, 5.234], [4.435, 5.527, 11.703], [5.131, 6.697, 5.228], [0.006, 7.997, 11.551], [0.92, 4.737, 9.117], [1.616, 1.428, 11.768], [8.843, 1.992, 5.894], [10.344, 5.91, 5.611], [7.461, 5.685, 8.426], [9.013, 8.357, 5.873], [1.593, 8.544, 7.598], [6.242, 9.614, 10.808], [6.5, 4.325, 5.273], [5.752, 9.219, 9.331], [0.302, 9.247, 12.509], [5.953, 2.95, 5.875], [1.749, 7.792, 9.059], [6.3, 8.179, 11.517], [3.918, 0.04, 8.46], [10.225, 4.953, 10.231], [0.0, 5.06, 11.835], [4.28, 8.985, 8.751], [9.634, 3.344, 5.404], [9.035, 6.769, 6.075], [1.346, 0.962, 8.266], [2.057, 2.902, 11.353], [6.206, 3.579, 12.177], [6.416, 5.857, 5.695], [0.593, 8.256, 10.061], [2.049, 9.017, 6.115], [7.081, 1.842, 9.768], [10.226, 0.905, 8.297], [7.231, 6.42, 9.829], [4.352, 7.884, 7.567], [3.193, 3.701, 6.223], [1.722, 6.16, 8.951], [7.489, 7.123, 11.256], [0.735, 9.336, 5.258], [3.15, 8.329, 9.718], [1.25, 4.057, 12.278], [9.304, 1.963, 7.463], [8.306, 1.172, 10.64], [8.743, 6.346, 7.648], [9.842, 10.011, 7.57], [0.545, 6.566, 12.17], [4.4, 3.028, 5.31], [6.221, 1.301, 13.908], [3.531, 5.275, 6.704], [5.135, 3.695, 9.791], [3.619, 3.063, 11.802], [7.236, 1.981, 5.559], [2.794, 10.474, 6.222], [9.833, 9.723, 5.97], [7.792, 6.409, 5.12], [5.269, 0.106, 13.334], [9.338, 4.611, 12.829], [3.943, 6.858, 6.33], [9.697, 1.095, 9.808], [7.516, 4.09, 8.743], [8.934, 7.779, 11.312], [2.828, 7.73, 5.517], [3.059, 2.506, 7.345], [2.815, 0.906, 7.575], [7.743, 10.162, 10.785], [3.828, 0.737, 13.835], [0.01, 2.78, 17.822], [10.229, 8.481, 17.657], [1.928, 8.302, 20.127], [0.365, 5.603, 23.45], [3.226, 6.664, 17.496], [2.693, 0.845, 17.083], [0.501, 2.179, 19.587], [2.116, 8.267, 22.345], [7.363, 5.604, 23.45], [4.754, 1.508, 16.549], [2.052, 9.869, 15.851], [7.365, 6.856, 21.866], [6.997, 9.294, 17.414], [9.114, 8.267, 22.348], [0.098, 6.116, 18.803], [7.362, 4.132, 22.062], [5.611, 3.016, 22.352], [0.363, 9.382, 22.062], [9.112, 4.456, 23.877], [7.365, 0.351, 23.456], [7.362, 1.605, 21.874], [7.258, 2.534, 17.91], [0.364, 0.35, 23.456], [5.618, 9.704, 23.877], [2.114, 4.453, 23.879], [2.739, 7.883, 15.71], [2.788, 8.628, 13.713], [7.366, 9.384, 22.058], [5.502, 8.494, 20.144], [7.052, 8.791, 15.549], [8.885, 0.078, 19.522], [5.609, 1.648, 23.828], [9.134, 8.116, 20.225], [2.112, 6.896, 23.817], [0.234, 9.191, 19.336], [5.614, 6.898, 23.819], [3.862, 5.603, 23.448], [7.396, 4.478, 13.437], [3.86, 4.13, 22.06], [9.112, 9.702, 23.88], [9.115, 1.646, 23.828], [7.357, 9.006, 19.288], [2.526, 2.49, 15.661], [8.356, 1.405, 14.1], [2.111, 1.643, 23.83], [9.775, 6.657, 16.778], [5.611, 4.458, 23.874], [8.941, 3.273, 16.675], [8.582, 1.736, 12.128], [1.255, 0.434, 18.768], [2.112, 3.013, 22.354], [0.363, 6.855, 21.864], [3.864, 6.856, 21.864], [2.116, 9.701, 23.875], [1.03, 6.837, 15.799], [9.116, 6.896, 23.822], [9.836, 2.089, 15.216], [1.879, 3.411, 20.177], [0.364, 1.603, 21.872], [9.169, 2.899, 20.234], [7.566, 3.175, 14.996], [9.112, 3.015, 22.353], [5.149, 2.93, 18.347], [3.861, 1.604, 21.872], [5.616, 8.267, 22.345], [8.512, 5.023, 17.785], [3.866, 0.35, 23.455], [3.868, 9.383, 22.061], [4.91, 7.628, 15.716], [7.587, 1.704, 19.733], [0.364, 4.13, 22.062], [9.899, 4.817, 15.76], [5.924, 2.869, 20.2], [4.511, 4.82, 18.958], [3.109, 6.084, 14.45], [4.554, 2.66, 14.915], [6.108, 0.306, 19.42], [1.334, 4.508, 14.783], [5.754, 9.243, 13.993], [5.174, 6.062, 17.299], [7.24, 6.244, 12.554], [2.416, 5.851, 19.715], [8.736, 5.818, 19.703], [4.783, 6.736, 13.407], [5.248, 0.029, 11.702], [8.29, 10.106, 14.804], [4.874, 4.096, 16.604], [7.368, 7.008, 18.794], [3.725, 9.675, 17.759], [5.788, 5.281, 14.427], [3.622, 1.708, 18.75], [4.158, 10.147, 19.696], [1.747, 10.386, 13.535], [8.218, 7.231, 15.691]]}, "structure_after_r2SCAN": {"cell_angstrom": [10.5, 10.5, 29.0], "elements": "O O O Si O Si O Si O O O Si Si O Si O Si O O Si O O O Si Si O O O Si Si O Si O Si O Si O Si O Si O O Si O Si O O O O Si O O O O O O O O O O Si O Si O Si O O O O O Si O O O O O Hf O Hf Hf Hf Hf O O O O Hf O O Hf O O Hf O O Hf O O Hf O O O Hf O O O O Hf O Hf Hf O O O Hf O Hf O Hf O Hf O O Hf O O O O O O O O O O Hf Hf O Hf O Hf O O Hf O O O O O Po O La O Po O La Po Po O O O O O O O Po Po O", "tags": "00010110010111000001011011011100011010101001101101001010110000110101000111112111221121212222221222112111212122122211121211122221211211212212211211111111111111111111111", "positions_angstrom": [[5.747, 2.725, 7.464], [1.735, 3.892, 5.495], [0.318, 4.396, 7.642], [6.347, 3.02, 8.95], [6.294, 5.914, 7.324], [4.857, 4.059, 11.422], [1.83, 3.605, 9.82], [0.259, 4.372, 6.014], [9.318, 0.576, 5.234], [4.335, 5.576, 11.632], [5.131, 6.697, 5.228], [-0.135, 7.972, 11.469], [0.925, 4.772, 9.091], [1.561, 1.467, 11.667], [8.843, 1.992, 5.894], [10.344, 5.91, 5.611], [7.461, 5.685, 8.426], [9.013, 8.357, 5.873], [1.593, 8.544, 7.598], [6.216, 9.653, 10.658], [6.5, 4.325, 5.273], [5.814, 9.258, 9.16], [0.074, 9.232, 12.428], [5.953, 2.95, 5.875], [1.754, 7.814, 9.06], [6.151, 8.221, 11.361], [3.918, 0.04, 8.46], [10.176, 4.956, 10.141], [-0.129, 5.062, 11.744], [4.292, 8.994, 8.72], [9.634, 3.344, 5.404], [9.035, 6.769, 6.075], [1.346, 0.962, 8.266], [2.012, 2.949, 11.332], [6.133, 3.794, 12.401], [6.416, 5.857, 5.695], [0.56, 8.259, 10.036], [2.049, 9.017, 6.115], [7.081, 1.8, 9.705], [10.226, 0.905, 8.297], [7.116, 6.357, 9.832], [4.352, 7.884, 7.567], [3.193, 3.701, 6.223], [1.731, 6.186, 8.948], [7.325, 7.136, 11.221], [0.735, 9.336, 5.258], [3.159, 8.358, 9.716], [1.099, 4.048, 12.249], [9.304, 1.963, 7.463], [8.295, 1.157, 10.597], [8.743, 6.346, 7.648], [9.842, 10.011, 7.57], [0.424, 6.558, 12.107], [4.4, 3.028, 5.31], [5.957, 1.282, 13.708], [3.531, 5.275, 6.704], [5.182, 3.648, 9.885], [3.564, 3.13, 11.859], [7.236, 1.981, 5.559], [2.794, 10.474, 6.222], [9.833, 9.723, 5.97], [7.792, 6.409, 5.12], [5.04, 0.103, 13.076], [9.132, 4.667, 12.66], [3.943, 6.858, 6.33], [9.701, 1.071, 9.807], [7.516, 4.09, 8.743], [8.807, 7.714, 11.21], [2.828, 7.73, 5.517], [3.059, 2.506, 7.345], [2.815, 0.906, 7.575], [7.726, 10.152, 10.78], [3.59, 0.672, 13.58], [-0.212, 3.061, 17.538], [9.77, 8.57, 17.382], [1.566, 8.455, 19.84], [-0.071, 5.643, 23.173], [2.938, 6.642, 17.246], [2.266, 0.874, 16.811], [0.107, 2.31, 19.29], [1.68, 8.307, 22.068], [6.928, 5.644, 23.173], [4.374, 1.426, 16.297], [1.559, 9.898, 15.568], [6.93, 6.896, 21.59], [6.568, 9.366, 17.172], [8.678, 8.307, 22.071], [-0.304, 6.231, 18.569], [6.927, 4.172, 21.785], [5.175, 3.056, 22.075], [-0.072, 9.422, 21.786], [8.677, 4.496, 23.6], [6.93, 0.391, 23.179], [6.926, 1.645, 21.598], [6.846, 2.582, 17.691], [-0.072, 0.39, 23.18], [5.183, 9.744, 23.601], [1.678, 4.494, 23.603], [2.388, 7.925, 15.597], [2.536, 8.608, 13.577], [6.931, 9.425, 21.782], [5.008, 8.491, 19.866], [6.735, 8.854, 15.325], [8.427, 0.083, 19.261], [5.173, 1.688, 23.552], [8.7, 8.156, 19.957], [1.676, 6.936, 23.541], [-0.217, 9.265, 19.062], [5.178, 6.939, 23.543], [3.427, 5.643, 23.171], [7.342, 4.771, 13.659], [3.425, 4.17, 21.783], [8.676, 9.742, 23.604], [8.68, 1.686, 23.552], [6.887, 9.028, 19.032], [2.166, 2.394, 15.282], [8.05, 1.461, 13.972], [1.676, 1.684, 23.554], [9.381, 6.706, 16.58], [5.176, 4.498, 23.597], [8.533, 3.344, 16.529], [8.527, 1.754, 12.069], [0.76, 0.524, 18.473], [1.676, 3.053, 22.078], [-0.072, 6.895, 21.588], [3.428, 6.896, 21.588], [1.681, 9.741, 23.598], [0.681, 6.787, 15.699], [8.681, 6.937, 23.545], [9.501, 2.178, 15.108], [1.501, 3.49, 19.927], [-0.072, 1.643, 21.596], [8.742, 2.93, 19.924], [7.136, 3.152, 14.945], [8.676, 3.056, 22.077], [4.702, 2.921, 18.104], [3.425, 1.644, 21.596], [5.181, 8.307, 22.069], [8.151, 5.095, 17.575], [3.43, 0.391, 23.179], [3.433, 9.423, 21.785], [4.545, 7.767, 15.564], [7.134, 1.698, 19.496], [-0.072, 4.17, 21.786], [9.261, 4.911, 15.361], [5.464, 2.864, 19.95], [4.195, 4.826, 18.663], [2.817, 6.079, 14.371], [4.264, 2.592, 14.679], [5.631, 0.316, 19.186], [0.938, 4.496, 14.742], [5.494, 9.221, 13.723], [4.862, 6.01, 16.861], [7.01, 6.401, 12.593], [2.229, 5.847, 19.465], [8.363, 5.933, 19.483], [4.45, 6.824, 13.32], [5.14, 0.078, 11.45], [8.025, 10.156, 14.652], [4.303, 4.036, 16.329], [6.958, 7.038, 18.543], [3.172, 9.637, 17.471], [5.579, 5.539, 14.551], [3.126, 1.745, 18.46], [3.65, 10.091, 19.446], [1.503, 10.403, 13.38], [7.81, 7.241, 15.462]]}, "run_times": ["melt and quench of 2 cells with the learned potential PET-MAD, 64 runs (167 atoms): 2,121 to 5,614 s each on 4 vCPUs (AMD EPYC, Intel Xeon).", "r²SCAN relaxation, 128 runs (167 atoms): 525 to 2,650 s each on 16 vCPUs (AMD EPYC, Intel Xeon).", "HSE06 single point, 4 runs (167 atoms): 605 to 1,013 s each on 16 vCPUs (AMD EPYC)."]}